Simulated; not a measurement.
{"formula": "CaNbSbO6", "space_group": "P-31c", "property": "refractive index and optical absorption", "method": {"name": "r²SCAN by independent particles, moved to HSE06's gap, without excitons, local fields, phonons or spin–orbit coupling", "program": "dft", "known_error": "In our tests on 54 crystals with direct gaps over 1.2 eV, it missed the refractive index measured below the gap by 3% on average, while Abbe numbers were about a quarter too high, and absorption near the edge was often only half the measured."}, "notes": ["If p, d or f levels of Sb form a band edge, spin–orbit coupling mixes them, which can brighten a weak or forbidden transition, though not one that parity forbids, and can shrink the spread between polarisations.", "The onsets share the error of HSE06's gap. In our tests on 35 oxides of early transition metals to which it gave over 4 eV, HSE06's gap was always wider than the measured one, mostly an edge of absorption, by 1.0 eV on average.", "The remaining notes are on the crystal's structure and ground state.", "In a wide-gap oxide of Ti, V, Nb, Ta, Mo or W, the gap in r²SCAN is typically 0 to 15% below the measured edge of absorption, by our tests."], "values": {"refractive_index_at_long_wavelengths": 1.96, "electronic_permittivity": 3.86, "refractive_index_at_589_nm": 2.01, "refractive_index_at_589_nm_by_polarisation": {"across c": 2.06, "along c": 1.91}, "birefringence_at_long_wavelengths": 0.138, "birefringence_at_589_nm": 0.152, "abbe_number": 30, "onset_of_direct_absorption_at_1_per_μm_eV": 4.78, "onset_above_band_gap_eV": 0.36, "onset_of_direct_absorption_at_10_per_μm_eV": 5.07, "direct_absorption_at_589_nm_per_μm": 0, "efficiency_of_an_ideal_solar_cell_0.5_μm_thick_by_direct_absorption_percent": 0.0}, "structure": {"cell": {"a": 5.291, "c": 9.946}, "sites": [["Ca", "2b", 0, 0, 0], ["Nb", "2c", "1/3", "2/3", 0.25], ["Sb", "2d", "2/3", "1/3", 0.25], ["O", "12i", 0.0016, 0.3717, 0.6413]], "relaxed_in": "r²SCAN", "starting_structure": "a calculated one from the Alexandria database"}, "ground_state": {"method": "r²SCAN", "program": "dft", "energy_above_hull_meV_per_atom": 68, "magnetic_order": "none"}, "notes_on_the_results": {"notes": ["Every transition is moved up by 1.08 eV, which makes the least direct gap 4.49 eV, as in HSE06. The band gap in HSE06 is 4.42 eV, and without phonons nothing is absorbed between the two.", "The transition across r²SCAN's least direct gap, at Γ, is forbidden or nearly so: its Kane energy 2|p|²/m is under 0.01 eV. The first transition at that point whose mean Kane energy is 1 eV or more lies 0.80 eV higher.", "Some polarisation reaches 1 per μm at 4.75 eV, and at 4.96 eV all of them do, a spread of 0.21 eV. By axis, it is first reached at 4.75 eV across c and 4.96 eV along c.", "Up to 11 eV, the mean ε₂, smoothed by 0.1 eV, has peaks of 5.1 at 5.9 eV and 5.4 at 9.8 eV."]}, "run_times": {"this_property": ["HSE06 single point with band energies (18 atoms, 32 k-points, bands at 2 k-points): 25 s on 16 vCPUs (AMD EPYC).", "r²SCAN single point with independent-particle optics, 2 runs (18 atoms, 75 k-points): 18 s (1 k-point for the optics, 49 empty bands) and 5.0 min (73 empty bands, k·p interpolation between the k-points) on 4 vCPUs (AMD EPYC).", "Together these used 28 vCPU-minutes."]}}